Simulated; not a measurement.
{"formula": "AuGa2", "space_group": "Fm-3m", "property": "the elastic constants, and the bulk, shear and Young's moduli", "method": {"name": "small strains, starting from the crystal as relaxed in r²SCAN", "program": "our DFT code", "run_in": "r²SCAN", "as_run": ["Our DFT code strained the relaxed crystal, in r²SCAN."], "in_general": "The cell is strained slightly along each independent direction, its atoms are relaxed, and the elastic constants are read from the stresses, in the ground state's own method and magnetic order. The moduli are Hill's means for a dense polycrystal at 0 K. They say how a perfect crystal gives at first, and nothing of when it yields or breaks. Our DFT code, VASP or ABINIT gives the forces and stresses, and our own scripts fit the constants to them. Outside our DFT code they also relax the atoms, and they correct VASP's stress for its cutoff."}, "notes": ["Our DFT code strained the relaxed crystal, in r²SCAN."], "structure": {"cell": {"a": 6.099}, "sites": [["Au", "4a", 0, 0, 0], ["Ga", "8c", 0.25, 0.25, 0.25]], "relaxed_in": "r²SCAN", "starting_structure": "a measured one from the Crystallography Open Database"}, "values": {"bulk_modulus_in_GPa": 88, "shear_modulus_in_GPa": 19, "Young's_modulus_in_GPa": 53}, "notes_on_the_results": {"notes": ["Elastic constants in GPa (atoms relaxed under strains of about 2%): C₁₁ = 105, C₁₂ = 80.3, C₄₄ = 25.3.", "A polycrystal, by Hill's mean: bulk modulus 88.5 GPa, shear modulus 19.0 GPa, Young's modulus 53.1 GPa, Poisson's ratio 0.40."]}, "run_times": {"this_calculation": ["Our DFT code, r²SCAN relaxation in a fixed cell for the elastic constants, 2 runs (3 atoms, 17×17×17 k-mesh, 3 steps): 85 s to 2.1 min each on 4 vCPUs (Intel Xeon)."]}}